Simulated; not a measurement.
{"formula": "Hf3P2", "space_group": "Pnma", "property": "vacancy", "of": {"defect": "Hf vacancy", "site": ["Hf", "4c", 0.3745, 0.25, 0.0659], "charge": 0}, "method": {"name": "r²SCAN supercell, relaxed in a fixed cell", "program": "dft", "known_error": "In 25 pure metals the vacancy's energy was 0.3 eV from the measured one on average and up to 1.1 eV off; no alloy or metallic compound was checked, and of magnetic compounds only two oxides, whose O vacancies were 0.3 and 0.9 eV too high."}, "notes": ["It is in a supercell of 60 atoms that repeats every 9.8 Å.", "Its cell was run without spin, so no moment was looked for.", "In the compound the chemical potential of Hf is at most its element's, and wherever it is lower, the vacancy costs less by as much.", "An element's sites are numbered in the order in which the structure lists them.", "The values leave out spin–orbit coupling."], "structure": {"cell": {"a": 10.174, "b": 3.583, "c": 9.823}, "sites": [["Hf", "4c", 0.0454, 0.25, 0.1269], ["Hf", "4c", 0.216, 0.25, 0.7983], ["Hf", "4c", 0.3745, 0.25, 0.0659], ["P", "4c", 0.307, 0.25, 0.5015], ["P", "4c", 0.4724, 0.25, 0.8222]], "relaxed_in": "r²SCAN", "starting_structure": "a measured one from the Crystallography Open Database"}, "values": {"formation_energy_with_its_atom_put_in_its_element_eV": 2.16, "the_same_with_no_atom_moved_eV": 2.44, "element_as": "hcp Hf (space group P6_3/mmc)", "change_of_net_moment_muB": null}, "ground_state": {"method": "r²SCAN", "program": "dft", "energy_above_hull_meV_per_atom": 0, "magnetic_order": "none"}, "notes_on_the_results": {"notes": ["Of the sites that DFT relaxed, the cheapest is Hf3.", "Relaxing moves the nearest atoms: 5 P by between 0.06 Å inwards and 0.07 Å outwards; 3 Hf by 0.10 Å inwards on average.", "A learned potential (PET-OMat) gave DFT its first guesses, and found no other low minimum by pushing the atoms around this vacancy. Also relaxed: Hf2, 0.57 eV higher (its largest move is Hf's 0.14 Å); Hf1, 1.18 eV higher (its largest move is P's 0.07 Å). That comparison is only on the relaxation's coarser k-points."]}, "run_times": {"this_property": ["The learned potential PET-OMat, relaxations of a supercell with a vacancy (59 atoms, 3 defect positions): 37 s on 16 vCPUs (AMD EPYC).", "r²SCAN relaxation in a fixed cell, 4 runs (3×3×3 k-mesh): from 1.9 min (59 atoms, 5 steps) to 2.1 min (59 atoms, 4 steps) on 16 vCPUs (AMD EPYC), summing to 8.0 min.", "r²SCAN single point, 5 runs: from 28 s (20 atoms, 384 k-points) to 4.3 min (59 atoms, 128 k-points) on 16 vCPUs (AMD EPYC), summing to 8.5 min.", "r²SCAN single point (20 atoms, 81 k-points): 22 s on 4 vCPUs (AMD EPYC).", "Together these used 4.6 vCPU-hours.", "Its runs, timed or not, include those on the perfect crystal, but not any shared ones behind its element's energy."]}}